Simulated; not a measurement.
{"formula": "Li5CoCl8", "space_group": "Cmmm", "property": "magnetic ground state among collinear orders", "method": {"name": "r²SCAN+U (U = 2.3 eV on Co)", "program": "dft", "known_error": "On oxides and halides with a U in our tests, it told rightly whether a magnet has a net moment or is an antiferromagnet in 158 of 184, missed measured ordered moments by 0.3 μB on average, and gave an order to 10 of 11 that really have none. Its competing phases and elements may have used any of our builds. Put on one zero, their energies agreed within 0.13 meV per atom in nine of ten, but about one magnetic run in fifty ended in another state."}, "notes": ["In a compound of low-spin Fe, Co or Ni without moments, the gap in r²SCAN+U can be too wide as well as too narrow."], "structure": {"cell": {"a": 7.198, "b": 10.027, "c": 7.168}, "sites": [["Li", "2a", 0, 0, 0], ["Li", "8m", 0.25, 0.25, 0.2356], ["Co", "2d", 0, 0, 0.5], ["Cl", "4i", 0, 0.2535, 0], ["Cl", "4j", 0, 0.2263, 0.5], ["Cl", "8o", 0.2238, 0, 0.2762]], "relaxed_in": "r²SCAN+U (U = 2.3 eV on Co)", "starting_structure": "a calculated one, made by putting other elements into a structure from the Materials Project or the Crystallography Open Database and relaxing it with the learned potential PET-OMat"}, "values": {"magnetic_order": "none", "kind_of_order_is_decided_in_this_method": true, "net_moment_μB_per_formula_unit": 0.0}, "ground_state": {"method": "r²SCAN+U", "program": "dft", "energy_above_hull_meV_per_atom": 29}, "notes_on_the_results": {"notes": ["No lower state came from starting with parallel or opposed spins.", "A run that starts from free atoms' orbitals, with high parallel spins, ends instead in another insulating state with moments of 2.9 μB. That lies 47 meV per atom above the lowest state that a search of the orbitals finds, with both on a starting guess that a learned potential had relaxed and DFT hadn't."]}}